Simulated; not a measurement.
{"formula": "CrNi2Ir", "space_group": "I-4m2", "property": "orbital make-up of the electronic states", "method": {"name": "r²SCAN, with Löwdin's projections of the states", "program": "our DFT code", "known_error": "In our tests on 61 crystals, our DFT code and VASP agreed within 0.05 eV on a centre and 1 point on a share nine times in ten, but another choice of orbitals often changes a share by 10 to 60% of itself, and typically moves a centre by 0.1 eV, or by 0.3 for an early metal's d and 0.7 for a metal's p."}, "notes": ["Our DFT code projects the states on free atoms' orbitals, made orthogonal by Löwdin's method, and our own script averages over energy, so counts and shares are approximate.", "A shell's centre is the mean energy of the middle 80% of its filled states, over all its element's atoms, and its marks are the means around their 10% and 90% points. Its count includes its share of the bonds, so a formally empty shell has one too.", "Energies are from the Fermi level, and states are counted down to −12 eV, or −17 for Cr 3d. A shell may have gaps between its marks, so its centre is a mean and needn't be a level. Weight in a distant band can pull a mark far out, and the centre too.", "Densities of states are of both spins, and are converged to about 5%, except beside narrow peaks and in dips. Those at the Fermi level are averaged over about 0.1 eV, so beside a steep edge they take in its tail.", "The rest of the states lies in shells that aren't named, such as most elements' outer s, or in no orbital, as between the atoms. Most metals' empty p shells aren't projected on, so their neighbours' counts and shares take in part of that weight.", "These states are calculated without spin–orbit coupling, which would split Ir 5d.", "The remaining notes are on the crystal's structure and ground state.", "r²SCAN puts the magnetic metals Cr, Fe and Co too low in energy beside many of their compounds, so one that has been made can seem unstable, most of all where that element is among its competing phases.", "r²SCAN can give a metal moments that are too large, or that the real one lacks, and can choose the wrong order."], "structure": {"cell": {"a": 3.621, "c": 7.285}, "sites": [["Cr", "2a", 0, 0, 0], ["Ni", "2b", 0, 0, 0.5], ["Ni", "2c", 0, 0.5, 0.25], ["Ir", "2d", 0, 0.5, 0.75]], "relaxed_in": "r²SCAN", "starting_structure": "a calculated one from the Alexandria database"}, "values": {"filled_shells": {"Cr 3d": {"electrons_per_atom": 5.1, "centre_eV": -2.36, "lower_mark_eV": -5.0, "upper_mark_eV": -0.4}, "Ni 3d": {"electrons_per_atom": 8.8, "centre_eV": -2.04, "lower_mark_eV": -4.3, "upper_mark_eV": -0.5}, "Ir 5d": {"electrons_per_atom": 8.0, "centre_eV": -3.53, "lower_mark_eV": -5.4, "upper_mark_eV": -0.8}}, "states_at_the_fermi_level_per_eV_per_atom": 0.79, "mean_states_per_eV_per_atom_in_ranges_from_the_fermi_level": {"−1.5 to 0 eV": 1.67, "−0.3 to 0 eV": 1.29, "0 to 0.3 eV": 0.65, "0 to 1.5 eV": 0.75}, "shares_at_the_fermi_level_percent": {"Ni 3d": 49, "Cr 3d": 25, "Ir 5d": 19, "the rest": 7}, "states_at_the_fermi_level_per_eV_per_atom_of_its_element": {"Cr 3d": 0.8, "Ni 3d": 0.76, "Ir 5d": 0.61}}, "ground_state": {"method": "r²SCAN", "program": "our DFT code", "energy_above_hull_meV_per_atom": 42, "magnetic_order": "antiferromagnetic"}, "notes_on_the_results": {"notes": ["Within 1.5 eV of the Fermi level the density of states, per eV and atom and averaged over about 0.1 eV, is highest (2.25) at −1.20 eV. It stays above half of that from −2.93 to −0.12 eV, which reaches beyond those 1.5 eV. Within 1.5 eV of the Fermi level it is lowest (0.59) at +1.40 eV."]}, "run_times": {"this_property": ["Our DFT code, r²SCAN single point with density of states (8 atoms, 567 k-points, 3,328-point k-mesh for the density of states, spin-polarised): 52 s on 16 vCPUs (AMD EPYC)."]}}